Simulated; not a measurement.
{"formula": "SnF3", "space_group": "Fm-3m", "property": "relaxed structure and formation energy", "method": {"name": "r²SCAN", "program": "dft", "known_error": "On oxides and halides in our tests, it missed measured formation enthalpies by 0.07 eV per atom and volumes by 1% on average. Its competing phases and elements may have used one too. Put on one zero, their energies agreed within 0.13 meV per atom in nine of ten, but about one magnetic run in fifty ended in another state."}, "notes": ["A learned potential took the relaxation's first steps, and DFT finished it. No distortion of lower symmetry was looked for, except any that an order of spins or orbitals brings, so the crystal may be unstable against one.", "The values with spin–orbit coupling rest on a further run, with no atom moved. All the others leave it out.", "The hull is built from a list of measured and predicted phases of these elements, in the same method. Most of those were relaxed by a learned potential and then loosely by DFT, which in a few left the potential's cell as it was.", "A label such as Sn1 counts that element's sites, in the structure's order.", "The formation energy is relative to grey Sn and F₂ molecules.", "A real form can lie above another if it is made at high pressure or temperature. DFT can also misrank two forms, as r²SCAN puts rutile above anatase, and hcp Co above bcc.", "The gap of a halide in r²SCAN is typically 25 to 35% too narrow, by our tests."], "values": {"formation_energy_eV_per_atom": -2.569, "energy_above_hull_meV_per_atom": 36, "cohesive_energy_eV_per_atom": 4.04, "band_gap_eV": 3.38, "gap_is_direct": false, "least_direct_gap_eV": 3.91, "density_g_per_cm3": 3.54, "volume_Å3_per_atom": 20.6, "magnetic_order": "none", "formation_energy_with_spin_orbit_eV_per_atom": -2.56, "band_gap_with_spin_orbit_eV": 3.37, "least_direct_gap_with_spin_orbit_eV": 3.9, "dimensions_of_bonding": 3, "is_polar": false, "nearest_neighbours_Å": {"Sn–F": 1.98}, "neighbours": {"Sn1": "6 F at 1.98 Å [SnF₆ octahedron]", "Sn2": "6 F at 2.37 Å [SnF₆ octahedron]", "F": "2 Sn at 1.98 and 2.37 Å (180° apart)"}, "lowest_mixture_of_other_formulas": [{"formula": "Sn3F8", "space_group": "P2_1/c", "share_of_atoms": 0.688, "formation_energy_eV_per_atom": -2.574, "structure_is_from": "the Materials Project"}, {"formula": "SnF4", "space_group": "I4/mmm", "share_of_atoms": 0.312, "formation_energy_eV_per_atom": -2.623, "structure_is_from": "the Materials Project"}], "energy_above_that_mixture_meV_per_atom": 20}, "structure": {"cell": {"a": 8.703}, "sites": [["Sn", "4a", 0, 0, 0], ["Sn", "4b", 0.5, 0.5, 0.5], ["F", "24e", 0.2273, 0, 0]], "relaxed_in": "r²SCAN", "before_relaxation": {"source": "a calculated one from the Materials Project", "space_group": "Fm-3m", "cell": {"a": 8.698}, "sites": [["Sn", "4a", 0, 0, 0], ["Sn", "4b", 0.5, 0.5, 0.5], ["F", "24e", 0.2282, 0, 0]]}}, "notes_on_the_results": {"notes": ["Through its 6 F, each Sn shares corners with 6 Sn (Sn–F–Sn 180°).", "The crystal lies 36 meV per atom above another structure of this formula, one built by analogy with a form of SnGeF₆, in space group C2/c. That structure has a formation energy of −2.605 eV per atom and 15.7 Å³ per atom, and is listed with 16 atoms in its primitive cell. On its own mesh of k-points, that structure's gap is 4.1 eV in r²SCAN.", "The relaxed crystal is itself among the listed phases, one from the Materials Project, and the Materials Project or the COD lists a sample in its space group.", "No moments survive from a start with parallel spins.", "The band gap is indirect, from X to L. The least direct gap lies at L."]}, "run_times": {"relaxation_and_ground_state": ["r²SCAN single point, 3 runs (8 atoms): from 3 s (4×4×4 k-mesh, spin-polarised) to 6 s (4×4×4 k-mesh) on 4 vCPUs, summing to 12 s.", "r²SCAN relaxation (8 atoms, 4×4×4 k-mesh, 5 steps): 5 s on 4 vCPUs (Intel Xeon 6975P-C).", "r²SCAN single point with band energies, 3 runs (8 atoms, 4×4×4 k-mesh): from 7 s (bands at 32 k-points) to 7 s (bands at 7 k-points) on 4 vCPUs (Intel Xeon), summing to 21 s.", "r²SCAN+SOC single point with band energies (8 atoms, 4×4×4 k-mesh, bands at 9 k-points): 14 s on 4 vCPUs (Intel Xeon).", "Together these used 3.5 vCPU-minutes."]}}